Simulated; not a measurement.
{"formula": "AgCoF3", "space_group": "R-3c", "property": "quasiparticle band gap", "method": {"name": "G₀W₀ from r²SCAN, without phonons or spin–orbit coupling, but for the values that name the coupling", "program": "VASP 6.6.1", "known_error": "In our tests on 16 magnetic insulators of 3d metals, G₀W₀ from r²SCAN missed the measured gap, mostly an optical one, by 0.35 eV on average and by 1.1 at worst, and was usually too narrow."}, "notes": ["The d orbitals of Co are filled as in the ground state, but neither r²SCAN nor G₀W₀ has a U.", "Excitations within a partly filled d shell can absorb light far below this gap.", "VASP gives the quasiparticle levels, in the ground state's magnetic order, and our own scripts extrapolate them in k-points and basis and interpolate them between k-points.", "Coordinates of k are in the reciprocal axes of the conventional cell.", "The remaining notes are on the crystal's structure and ground state.", "r²SCAN+U can choose the wrong magnetic order, or give one to a crystal that really has none."], "caution": "Some of these results are doubtful; see the notes after them.", "structure": {"cell": {"a": 5.689, "c": 13.441}, "sites": [["Ag", "6a", 0, 0, 0.25], ["Co", "6b", 0, 0, 0], ["F", "18e", 0.4185, 0, 0.25]], "relaxed_in": "r²SCAN+U (U = 2.3 eV on Co)", "starting_structure": "a calculated one from the Alexandria database"}, "values": {"band_gap_eV": 3.27, "gap_type": "indirect, but nearly direct", "valence_top_at": "zone-boundary point k = (0, 0.5, 1)", "conduction_bottom_at": "Γ", "least_direct_gap_eV": 3.3, "least_direct_gap_at": "Γ", "numerical_error_eV": 0.16, "band_gap_with_spin_orbit_eV": 3.24, "band_gap_in_r²SCAN_eV": 0.99, "quasiparticle_weight_at_valence_top": 0.72, "quasiparticle_weight_at_conduction_bottom": 0.84}, "ground_state": {"method": "r²SCAN+U", "program": "our DFT code", "energy_above_hull_meV_per_atom": 0, "band_gap_eV": 2.03, "magnetic_order": "antiferromagnetic"}, "notes_on_the_results": {"notes": ["Other k-points, in another valley or along a flat band, lie so near an edge in energy that whether the gap is direct is too close to tell.", "By their charge within the atoms' spheres, the states at the top are 82% Co d, and those at the bottom 14% Ag s. At the bottom, most of the charge lies between the spheres. At the k-points that were calculated, the lowest empty level with 35% or more of its charge in d orbitals lies 2.27 eV above the bottom. It has 86% in them, with most on Co. In r²SCAN that margin is 0.89 eV. In these runs r²SCAN's own gap is 0.99 eV. The electrons' permittivity ε∞, in the RPA on r²SCAN's orbitals, is 2.9 on the finest mesh. The quasiparticles' weights Z are 0.72 at the top and 0.84 at the bottom.", "Convergence: meshes of 4 and 8 k-points, with the screening and the empty bands cut off at 100 eV, put the two edge states 2.61 eV apart. Extrapolating the mesh changes that by +0.05 eV, and extrapolating the basis by +0.61 eV. These steps are numerical, and only their sum is G₀W₀'s gap. The basis's effect was found on a coarse mesh, with cutoffs of up to 400 eV, and carried to these states by a fit on their orbitals. The gap's numerical error is about ±0.16 eV, mostly from the basis.", "With spin–orbit coupling and the spins along c, the gap is 3.24 eV and the lowest empty d level lies 2.26 eV above the bottom. The shifts are those of like states in self-consistent r²SCAN+U, at the edges' k-points and others near them in energy. That run has a U of 4 eV, starts from the collinear filling of the d orbitals, and tries no other."]}, "run_times": {"this_property": ["VASP, G₀W₀@r²SCAN quasiparticle energies with ground states in r²SCAN+U and r²SCAN, 3 runs (10 atoms, spin-polarised): from 1.7 min (4 k-points, 336 bands, 100 eV screening cutoff) to 14 min (4 k-points, 1,248 bands, 260 eV screening cutoff) on 16 vCPUs, summing to 19 min.", "VASP, G₀W₀@r²SCAN quasiparticle energies with ground states in r²SCAN+U and r²SCAN (10 atoms, 4 k-points, 2,336 bands, 400 eV screening cutoff, spin-polarised): 44 min on 32 vCPUs (AMD EPYC).", "VASP, r²SCAN+U band energies with and without spin–orbit coupling, including ground states in r²SCAN+U and r²SCAN (10 atoms, 4 k-points, spin-polarised): 5.2 min on 16 vCPUs (AMD EPYC).", "Together these used 30 vCPU-hours."]}}